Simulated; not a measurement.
{"formula": "PtS2", "space_group": "P-3m1", "property": "the optical frequencies, with the atoms that move in each", "method": {"name": "lattice dynamics at Γ, starting from the crystal as relaxed in HSEsol", "program": "our DFT code", "run_in": "HSEsol", "as_run": ["Our DFT code calculated the vibrations at Γ by perturbation theory in HSEsol, for the relaxed crystal."], "in_general": "The harmonic frequencies at the zone centre of the primitive cell are calculated in the ground state's own method and magnetic order, for a metal or an insulator. They leave out the longitudinal shift, anharmonicity and the rest of the zone, so they can't show that a crystal is stable. Against 15 or more crystals' measurements, r²SCAN's and HSE06's highest frequency was typically 2 or 3% off, more if soft. Our DFT code gives the force constants, or VASP the forces on displaced atoms, from which our own scripts take them. The scripts impose the crystal's symmetry and the acoustic sum rule, and find the modes."}, "notes": ["Our DFT code calculated the vibrations at Γ by perturbation theory in HSEsol, for the relaxed crystal."], "values": {"lowest_optical_vibration_at_Γ_in_cm⁻¹": 329, "highest_vibration_at_Γ_without_the_longitudinal_shift_in_cm⁻¹": 354}, "structure": {"cell": {"a": 3.511, "c": 5.551}, "sites": [["Pt", "1a", 0, 0, 0], ["S", "2d", "1/3", "2/3", 0.2187]], "relaxed_in": "HSEsol", "starting_structure": "a measured one from the Crystallography Open Database"}, "notes_on_the_results": {"notes": ["Optical vibrations at Γ in cm⁻¹, each with the element that has the largest share of its kinetic energy: 329 (×2, 100% S), 338 (×2, 75% S), 351 (75% S), 354 (100% S). In a polar crystal these are the transverse frequencies.", "Each element's frequency in cm⁻¹, if one of its atoms moved in every primitive cell, all in step, with the other atoms held, as a root mean square over sites and directions: Pt 171 and S 318. That leaves out the forces between an atom and its own copies, the nearest 3.5 Å away, so an atom that moved alone could be far faster. The root mean square of all the frequencies at Γ, with the three acoustic ones as zero, is 278 cm⁻¹."]}, "run_times": {"this_calculation": ["Our DFT code, HSEsol DFPT Γ-point phonons with their ground state (3 atoms, 450 k-points): 2.9 min on 16 vCPUs (Intel Xeon)."]}}